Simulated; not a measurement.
{"formula": "C8H8DyNO9", "space_group": "P-1", "property": "Bader charges", "method": {"name": "r²SCAN+rVV10, with Bader's analysis of the density", "program": "our DFT code", "known_error": "In our tests on ten compounds of lanthanides with 4f in the core, our DFT code's charge on the lanthanide was 0.03 to 0.08 e higher than VASP's, and no other element's differed by more."}, "notes": ["Sites are numbered by element in the order of the structure's list, and are given only where an element's atoms differ by 0.05 e or more.", "A Bader charge is not an oxidation state: in a salt it's usually smaller, and in an alloy it also counts how the atoms share the space.", "Our own script averages the atoms' charges, and gives any maximum of the density on a bond between two like atoms of a non-metal or metalloid to those atoms.", "The remaining notes are on the crystal's structure and ground state.", "Dy is calculated as trivalent, with its 4f electrons held in the core, so their moment and levels are left out. Its PAW file is pslibrary's, regenerated with an added f projector that was set by agreement with VASP.", "The gap in r²SCAN+rVV10 is usually too narrow, but the 4f levels that are left out, above all Pr's and Tb's, can really lie inside a wide gap, and make the real one narrower still."], "structure": {"cell": {"a": 6.383, "b": 9.521, "c": 9.585, "alpha": 72.32, "beta": 78.04, "gamma": 80.44}, "sites": [["N", "2i", 0.2311, 0.0539, 0.4556], ["H", "2i", 0.058, 0.3545, 0.7105], ["H", "2i", 0.0186, 0.4046, 0.3397], ["H", "2i", 0.0342, 0.248, 0.8666], ["H", "2i", 0.1008, 0.3344, 0.0998], ["H", "2i", 0.1163, 0.2111, 0.5677], ["H", "2i", 0.2654, 0.9817, 0.555], ["H", "2i", 0.2747, 1.0053, 0.8047], ["H", "2i", 0.298, 0.8402, 0.8175], ["Dy", "2i", 0.4111, 0.7116, 0.2004], ["C", "2i", 0.091, 0.2955, 0.3342], ["C", "2i", 0.1374, 0.2549, 0.2023], ["C", "2i", 0.143, 0.1912, 0.4599], ["C", "2i", 0.2258, 0.1132, 0.1977], ["C", "2i", 0.272, 0.0046, 0.331], ["C", "2i", 0.2668, 0.0742, 0.0562], ["C", "2i", 0.382, 0.4828, 0.5178], ["C", "2i", 0.4462, 0.5597, 0.9394], ["O", "2i", 0.0514, 0.6944, 0.2095], ["O", "2i", 0.262, 0.5535, 0.4265], ["O", "2i", 0.2642, 0.9376, 0.7495], ["O", "2i", 0.2787, 0.1806, 0.9355], ["O", "2i", 0.2863, 0.9416, 0.055], ["O", "2i", 0.3292, 0.3853, 0.6373], ["O", "2i", 0.3476, 0.871, 0.3451], ["O", "2i", 0.3806, 0.6825, 0.9659], ["O", "2i", 0.4333, 0.5249, 0.8261]], "relaxed_in": "r²SCAN+rVV10", "starting_structure": "a measured one from the Crystallography Open Database"}, "values": {"mean_charges_e": {"N": -1.36, "H": 0.42, "Dy": 2.32, "C": 0.89, "O": -1.27}, "charges_of_unlike_sites_e": {"H1": 0.64, "H2": 0.11, "H3": 0.64, "H4": 0.09, "H5": 0.13, "H6": 0.54, "H7": 0.6, "H8": 0.63, "C1": 0.06, "C2": -0.02, "C3": 0.47, "C4": 0.02, "C5": 1.38, "C6": 1.71, "C7": 1.76, "C8": 1.74, "O1": -1.27, "O2": -1.26, "O3": -1.23, "O4": -1.31, "O5": -1.28, "O6": -1.27, "O7": -1.28, "O8": -1.28, "O9": -1.27}, "mean_basin_volumes_Å3": {"N": 13.4, "H": 3.6, "Dy": 12.8, "C": 7.8, "O": 16.2}}, "ground_state": {"method": "r²SCAN+rVV10", "program": "our DFT code", "energy_above_hull_meV_per_atom": 113, "magnetic_order_without_4f_moments": "none"}, "notes_on_the_results": {"notes": ["The basins leave out 3% of the cell, where the density is under 0.001 electrons per bohr³."]}, "run_times": {"this_property": ["Our DFT code, r²SCAN+rVV10 single point with Bader charges (54 atoms, 72 k-points): 42 s on 16 vCPUs (AMD EPYC)."]}}